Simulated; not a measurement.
{"formula": "CaPdTe", "space_group": "P-6m2", "property": "relaxed structure and formation energy", "method": {"name": "r²SCAN", "program": "our DFT code", "known_error": "On compounds other than oxides and halides in our tests, it missed measured formation enthalpies by 0.06 eV per atom and volumes by 1.6% on average. Its competing phases and elements may have used any of our builds. Put on one zero, their energies agreed within 0.13 meV per atom in nine of ten, but about one magnetic run in fifty ended in another state."}, "notes": ["A learned potential took the relaxation's first steps, and DFT finished it. No distortion of lower symmetry was looked for, except any that an order of spins or orbitals brings, so the crystal may be unstable against one.", "The values with spin–orbit coupling rest on a further run, with no atom moved. All the others leave it out. In our tests on six compounds, our DFT code and VASP differed by 0.01 eV per atom on average in the coupling's effect on the formation energy.", "The hull is built from a list of measured and predicted phases of these elements, in the same method. Most of those were relaxed by a learned potential and then loosely by DFT, which in a few left the potential's cell as it was.", "In our tests the cohesive energies of 22 transition metals missed by 0.4 eV per atom on average, and a compound carries its elements' errors in proportion.", "The states at the Fermi level are averaged over about 0.1 eV.", "The formation energy is relative to fcc Ca, fcc Pd (ferromagnetic in r²SCAN, unlike the real metal; the moments lower that metal by about 10 meV per Pd atom) and trigonal Te.", "Our list of phases has no other structure of this formula, so none was compared."], "structure": {"cell": {"a": 4.547, "c": 4.108}, "sites": [["Ca", "1a", 0, 0, 0], ["Pd", "1d", "1/3", "2/3", 0.5], ["Te", "1f", "2/3", "1/3", 0.5]], "relaxed_in": "r²SCAN", "before_relaxation": {"source": "a calculated one from the Alexandria database", "space_group": "P-6m2", "cell": {"a": 4.575, "c": 4.122}, "sites": [["Ca", "1a", 0, 0, 0], ["Pd", "1d", "1/3", "2/3", 0.5], ["Te", "1f", "2/3", "1/3", 0.5]]}}, "values": {"formation_energy_eV_per_atom": -1.178, "energy_above_hull_meV_per_atom": 105, "cohesive_energy_eV_per_atom": 4.0, "band_gap_eV": 0.0, "states_at_fermi_level_per_eV_per_atom": 0.2, "unenhanced_sommerfeld_coefficient_mJ_per_K2_per_mol_of_atoms": 0.46, "density_g_per_cm3": 6.19, "volume_Å3_per_atom": 24.52, "magnetic_order": "none", "formation_energy_with_spin_orbit_eV_per_atom": -1.168, "band_gap_with_spin_orbit_eV": 0.0, "states_at_fermi_level_with_spin_orbit_per_eV_per_atom": 0.19, "dimensions_of_bonding": 3, "is_polar": false, "nearest_neighbours_Å": {"Pd–Te": 2.63, "Ca–Pd": 3.33}, "neighbours": {"Ca": "6 Pd at 3.33 Å and 6 Te at 3.33 Å [CaTe₆ trigonal prism]", "Pd": "3 Te at 2.63 Å and 6 Ca at 3.33 Å [PdTe₃ trigonal plane]", "Te": "3 Pd at 2.63 Å and 6 Ca at 3.33 Å"}, "lowest_mixture_of_other_formulas": [{"formula": "CaTe", "space_group": "Fm-3m", "share_of_atoms": 0.667, "formation_energy_eV_per_atom": -1.925, "structure_is_from": "the Materials Project"}, {"formula": "Pd", "share_of_atoms": 0.333}], "energy_above_that_mixture_meV_per_atom": 105}, "notes_on_the_results": {"notes": ["Through its 6 Te, Ca shares faces with 2 Ca, edges with 6 Ca and 6 Pd, and corners with 12 Ca (Ca–Te–Ca 134°) and 6 Pd. Through its 3 Te, Pd shares edges with 6 Ca, and corners with 6 Ca and 6 Pd (Pd–Te–Pd 120°).", "No lower state came from starting with parallel spins.", "It has no gap, as the valence and conduction bands overlap, by at least 0.62 eV.", "With spin–orbit coupling it has no gap, as the valence and conduction bands overlap by at least 0.70 eV. Without it there is none, as they overlap by at least 0.62 eV. The two overlaps come from different k-points, so a change in them needn't all be the coupling's."]}, "run_times": {"relaxation_and_ground_state": ["The learned potential PET-MAD, first guess at the structure, which DFT may not use (3 atoms): 24 s on 4 vCPUs (Intel Xeon).", "Our DFT code, r²SCAN single point, 4 runs (3 atoms): from 6 s (576 k-points, light settings) to 10 s (576 k-points, spin-polarised, light settings) on 4 vCPUs (Intel Xeon), summing to 33 s.", "Our DFT code, r²SCAN relaxation (3 atoms, 576 k-points, 4 steps): 9 s on 4 vCPUs (Intel Xeon).", "Our DFT code, r²SCAN relaxation (3 atoms, 3,600 k-points, 4 steps): 14 s on 16 vCPUs (Intel Xeon).", "Our DFT code, r²SCAN single point with band energies, 3 runs (3 atoms, 810 k-points): from 9 s (bands at 22 k-points) to 22 s (bands at 694 k-points) on 4 vCPUs (Intel Xeon), summing to 42 s.", "Our DFT code, r²SCAN single point with density of states (3 atoms, 2,366 k-points): 21 s on 4 vCPUs (Intel Xeon).", "Our DFT code, r²SCAN+SOC single point with density of states (3 atoms, 2,366 k-points): 19 s on 16 vCPUs (Intel Xeon).", "Our DFT code, r²SCAN+SOC single point with band energies (3 atoms, 2,366 k-points, bands at 9 k-points): 15 s on 16 vCPUs (Intel Xeon).", "Together these used 21 vCPU-minutes."]}}